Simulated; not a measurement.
{"material": "amorphous Ge₂₇Se₅₀Te₂₃", "nominal_atomic_percent": {"Ge": 27.0, "Se": 50.0, "Te": 23.0}, "how_its_cells_were_made": "A learned potential (a NEP) cooled 6 melts of about 100 atoms (starting temperature 1200 K) at 0.7 K/ps, under 0.3 GPa, and another, PET-MAD, annealed them. VASP, in r²SCAN+rVV10 without spin, then relaxed each glass's atoms and volume at 0 K. The melts were cooled under a load, which was chosen to bring six trial glasses near their measured densities. So fast a quench leaves more disorder than a real glass has, and the composition may really crystallise or unmix.", "cell": "Number 4 of 6. One cell's values scatter about the glass's.", "atoms_in_the_cell": {"Ge": 27, "Se": 50, "Te": 23}, "structure": {"method": "A learned potential's quench, last relaxed in r²SCAN+rVV10 by our DFT code.", "cubic_cell_side_angstrom": 14.742, "positions_angstrom": {"Ge": [[8.2, 9.57, 1.97], [12.15, 14.1, 12.47], [13.13, 9.09, 1.09], [10.31, 0.3, 9.28], [1.86, 10.25, 13.74], [5.65, 13.45, 6.88], [1.58, 2.91, 13.8], [5.22, 11.83, 12.48], [10.52, 11.28, 14.29], [12.19, 4.32, 3.07], [12.75, 2.05, 0.17], [7.34, 7.69, 7.88], [0.21, 8.97, 10.72], [5.61, 5.55, 5.37], [0.55, 12.61, 11.34], [10.27, 6.67, 1.47], [14.57, 6.35, 8.27], [9.84, 0.85, 2.18], [14.1, 3.37, 5.92], [4.64, 4.29, 12.53], [6.9, 13.02, 10.19], [5.96, 5.98, 10.16], [11.17, 1.03, 5.8], [12.33, 7.04, 9.06], [1.49, 13.27, 4.42], [1.83, 5.93, 5.17], [4.84, 10.34, 0.88]], "Se": [[13.6, 14.65, 14.27], [10.91, 13.64, 2.79], [10.4, 2.14, 7.75], [6.33, 6.0, 12.51], [0.92, 3.95, 4.22], [0.36, 13.59, 2.35], [9.74, 9.61, 3.76], [7.96, 5.62, 8.9], [4.33, 4.24, 10.15], [11.93, 5.25, 10.6], [1.62, 12.57, 13.45], [6.87, 7.56, 5.56], [2.9, 7.06, 3.37], [12.14, 4.6, 5.45], [0.19, 12.28, 6.16], [13.18, 2.2, 2.51], [14.0, 3.54, 13.45], [2.4, 0.64, 4.97], [7.03, 11.91, 8.13], [13.46, 6.02, 2.0], [12.81, 9.26, 9.75], [12.42, 11.42, 0.92], [10.83, 7.41, 7.22], [2.47, 10.06, 1.28], [10.03, 13.3, 13.09], [11.8, 1.17, 10.97], [7.15, 3.79, 5.79], [5.43, 8.13, 9.25], [1.58, 10.84, 10.04], [7.58, 0.23, 1.53], [4.59, 13.38, 10.81], [2.63, 5.07, 13.57], [13.57, 1.05, 5.68], [7.45, 11.38, 11.83], [0.07, 8.83, 13.14], [11.5, 8.16, 2.97], [6.01, 9.91, 2.89], [1.29, 6.98, 10.08], [2.07, 2.45, 1.36], [3.35, 11.84, 3.94], [13.0, 12.11, 11.47], [10.38, 2.02, 0.1], [8.37, 11.39, 0.51], [10.94, 13.01, 8.37], [11.13, 9.42, 12.91], [5.46, 8.64, 14.08], [8.15, 7.47, 0.87], [9.85, 4.78, 2.79], [5.11, 12.55, 14.73], [9.72, 2.12, 4.22]], "Te": [[2.03, 0.35, 7.55], [10.52, 13.27, 5.61], [5.57, 2.01, 4.82], [9.92, 5.71, 12.17], [3.58, 5.09, 6.91], [5.94, 2.13, 1.81], [0.12, 7.66, 6.05], [7.91, 0.63, 10.32], [4.14, 11.43, 6.29], [0.72, 0.31, 10.52], [7.32, 14.63, 5.28], [4.64, 0.73, 8.3], [0.04, 9.54, 3.2], [3.94, 9.47, 12.22], [13.16, 11.31, 4.62], [4.78, 5.4, 2.9], [9.24, 8.31, 11.63], [12.01, 5.95, 14.43], [9.33, 9.38, 7.87], [0.25, 3.79, 8.32], [5.6, 2.11, 13.46], [2.87, 1.21, 12.21], [2.47, 14.71, 1.41]]}}, "density": {"method": "The volume that VASP's r²SCAN+rVV10 gave after the learned potential's quench.", "known_error": "It was about 4% under the measured density in 32 chalcogenide glasses and films.", "g_per_cm3": 4.58}, "thermal_conductivity": {"method": "Calculated by the harmonic theory of Allen and Feldman, in r²SCAN+rVV10 without spin, by our plane-wave PAW DFT code. That relaxed the cell's atoms again at its volume, to 0.003 eV/Å, and found its force constants by perturbation theory, at 300 eV and Γ. They were interpolated to 4×4×4 wavevectors, with the long-ranged forces of the Born charges. A mode's diffusivity sums its couplings to the others by the heat flux, and we gave that sum's delta function a Gaussian's standard deviation of 0.35 meV, which is four spacings of the lower half of the modes. The modes have Bose–Einstein statistics, and the structure is frozen at every temperature. Anharmonicity, the long free paths of sound waves, any electrons' heat and a film's interfaces are left out.", "known_error": "It usually reads low, and it failed its check on changes. For about 35 chalcogenide glasses and films at room temperature, it gave a median of about 0.75 of the measured value, and 0.6 to 1.15 for eight in ten. Most bulk selenides read about 0.7, as did Ge₂Sb₂Te₅, the best-measured film, while one laboratory's films and two Te-rich glasses mostly read high. It followed the changes among bulk Ge–Ga–Se glasses, but among like tellurides it did worse than assuming none. Other temperatures are unchecked, and many such glasses soften or crystallise below 600 K.", "at_300_k_w_per_m_k": 0.138, "along_x_y_and_z_at_300_k_w_per_m_k": [0.147, 0.118, 0.148], "by_temperature_w_per_m_k": {"100 K": 0.124, "150 K": 0.132, "200 K": 0.135, "250 K": 0.137, "300 K": 0.138, "400 K": 0.139, "500 K": 0.139, "600 K": 0.14}}, "dielectric_response": {"method": "Perturbation theory in r²SCAN+rVV10 by our DFT code, on one shifted k-point, with the ions' part from the harmonic modes at Γ. One soft mode can dominate that part in a cell.", "known_error": "These weren't checked against measurements, and defect levels in a quenched cell's gap can inflate them. In 99 chalcogenide cells the electronic constant was a median 6% above that of a method in VASP, and the static one 9%. In this cell, the program warned that the k-points may be too few for this response.", "electronic_dielectric_constant": 8.35, "static_dielectric_constant": 13.6, "mean_born_charges_e": {"Ge": 2.35, "Se": -1.25, "Te": -0.04}}, "run_times": ["r²SCAN+rVV10 relaxation, perturbation theory with a field and Allen–Feldman sums in our DFT code (100 atoms): 1,101 s on 16 vCPUs (AMD EPYC)."]}